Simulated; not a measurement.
{"formula": "MoO3", "space_group": "Pc", "property": "Bader charges", "method": {"name": "r²SCAN+rVV10, with Bader's analysis of the density", "program": "our DFT code", "known_error": "In our tests on over 100 crystals, our DFT code's and VASP's mean charges of an element differed by 0.01 e in the median, and by about 0.3 e at most, in perchlorates, where our DFT code's match a calculation with all the electrons."}, "notes": ["Sites are numbered by element in the order of the structure's list, and are given only where an element's atoms differ by 0.05 e or more.", "A Bader charge is not an oxidation state: in a salt it's usually smaller, and in an alloy it also counts how the atoms share the space.", "Our own script averages the atoms' charges, and gives any maximum of the density on a bond between two like atoms of a non-metal or metalloid to those atoms.", "The remaining notes are on the crystal's structure and ground state.", "The gap in r²SCAN+rVV10 is typically 20 to 30% too narrow, by our tests."], "caution": "The crystal's structure or ground state is in some doubt; see the notes after the results.", "values": {"mean_charges_e": {"Mo": 2.83, "O": -0.94}, "charges_of_unlike_sites_e": {"O1": -0.82, "O2": -1.0, "O3": -1.0, "O4": -0.83, "O5": -1.0, "O6": -1.02}, "mean_basin_volumes_Å3": {"Mo": 9.4, "O": 13.8}}, "structure": {"cell": {"a": 8.181, "b": 4.887, "c": 5.328, "beta": 108.12}, "sites": [["Mo", "2a", 0, 0.2286, 0], ["Mo", "2a", 0.5009, 0.2693, 0.7111], ["O", "2a", 0.1972, 0.0832, 0.0931], ["O", "2a", 0.3978, 0.507, 0.939], ["O", "2a", 0.5168, 0.0232, 1.016], ["O", "2a", 0.7051, 0.3889, 0.8134], ["O", "2a", 0.8939, 0.0226, 0.1845], ["O", "2a", 1.023, 0.4658, 0.7001]], "relaxed_in": "r²SCAN+rVV10", "starting_structure": "a calculated one from the Materials Project"}, "ground_state": {"method": "r²SCAN+rVV10", "program": "our DFT code", "energy_above_hull_meV_per_atom": 81, "magnetic_order": "none"}, "notes_on_the_results": {"notes": ["The remaining notes are on the crystal's structure and ground state.", "The crystal's relaxation moved far from the starting structure.", "Started from a learned potential's guess instead, DFT relaxes the crystal into another form, with space group Pc and 12.95 Å³ per atom, which is 64 meV per atom lower.", "The crystal lies 81 meV per atom above another structure of this formula, in space group P2_1/c.", "Another structure of this formula, a measured one (COD 9014987) in space group Pnma, lies 57 meV per atom below the crystal."]}, "run_times": {"this_property": ["Our DFT code, r²SCAN+rVV10 single point with Bader charges (16 atoms, 192 k-points): 19 s on 16 vCPUs (AMD EPYC)."]}}